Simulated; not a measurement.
{"formula": "Na2PbTcF8", "space_group": "P2/m", "property": "effective masses", "method": {"name": "r²SCAN without spin–orbit coupling or phonons, as the bare bands' conductivity masses, averaged over each edge's carriers at 300 K", "program": "The DFT code and BoltzTraP2 26.3.1"}, "notes": ["A carrier's mass is the harmonic mean over directions.", "The distance to the next band is the least at one k-point, among the states within 0.1 eV of the edge.", "Spin–orbit coupling on its heavy atoms can change the masses markedly.", "The moments are held in their order, which a real crystal may have lost at 300 K. Another order, even of nearly the same energy, can halve or double a heavy mass.", "Values are capped at 50 mₑ. A heavier mass is only rough, and the interpolation's noise can make it far too light.", "The remaining notes are on the crystal's structure and ground state.", "r²SCAN can choose the wrong magnetic order, or give one to a crystal that really has none."], "caution": "Some of these results are doubtful; see the notes after them.", "structure": {"cell": {"a": 4.36, "b": 7.43, "c": 5.383, "beta": 92.2}, "sites": [["Na", "2i", 0, 0.2499, 0], ["Pb", "1g", 0.5, 0, 0.5], ["Tc", "1h", 0.5, 0.5, 0.5], ["F", "2m", 0.033, 0, 0.2476], ["F", "2n", 0.1436, 0.5, 0.2741], ["F", "4o", 0.3726, 0.3037, 0.7147]], "relaxed_in": "r²SCAN", "starting_structure": "a calculated one from the Alexandria database"}, "values": {"electron_mass_mₑ": "over 50", "electron_masses_by_direction_mₑ": {"along b": "over 50", "at 5° from a": "over 50", "at 5° from the normal to the ab plane": "over 50"}, "electron_density_of_states_mass_mₑ": 28, "effective_density_of_conduction_states_at_300_K_per_cm3": 3.8e+21, "distance_to_the_next_conduction_band_of_its_spin_eV": 0.13, "hole_mass_mₑ": 6.0, "hole_masses_by_direction_mₑ": {"at 3° from a": 3.5, "along b": 5.2, "at 3° from the normal to the ab plane": 43}, "hole_density_of_states_mass_mₑ": 8.7, "effective_density_of_valence_states_at_300_K_per_cm3": 6.4e+20, "distance_to_the_next_valence_band_of_its_spin_eV": 0.06}, "ground_state": {"method": "r²SCAN", "program": "dft", "energy_above_hull_meV_per_atom": 75, "magnetic_order": "antiferromagnetic"}, "notes_on_the_results": {"notes": ["Electrons: 150 mₑ along b, 390 at 5° from a and 2600 at 5° from the normal to the ab plane, with a harmonic mean of 320. Their density-of-states mass, with all bands and valleys, is 28.4 mₑ. At the edge's own wavevector, the next band of its spin lies 0.19 eV higher. Among the states within 0.1 eV of the edge, that vertical distance falls to about 0.13 eV.", "The magnetic cell is twice as large as the crystal's primitive cell. That folds the bands, so the next band can be the same one, brought from another wavevector.", "The remaining notes are on the crystal's structure and ground state.", "The crystal's relaxation moved far from the starting structure.", "Without a U, the gap in r²SCAN of a compound with moments on an open d shell can be several times too narrow."], "on_the_method": {"known_error": "We have no test on magnets or on bands as narrow as its electrons' and holes', whose masses depend strongly on the functional, and whose real carriers often hop as small polarons."}}, "run_times": {"this_property": ["r²SCAN single point with band energies, 6 runs (24 atoms, 120 k-points, spin-polarised): from 26 s (bands at 2 k-points) to 1.8 min (bands at 320 k-points) on 16 vCPUs (Intel Xeon), summing to 6.5 min.", "BoltzTraP2, band interpolation and Boltzmann transport (24 atoms, 14 bands, 368 irreducible k-points): 10 s on 4 vCPUs (AMD EPYC).", "Together these used 1.7 vCPU-hours."]}}